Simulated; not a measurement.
{"formula": "BaTe", "space_group": "P6_3/mmc", "property": "relaxed structure and formation energy", "method": {"name": "r²SCAN+rVV10", "program": "dft"}, "notes": ["A learned potential took the relaxation's first steps, and DFT finished it. No distortion of lower symmetry was looked for, except any that an order of spins or orbitals brings, so the crystal may be unstable against one.", "The values with spin–orbit coupling rest on a further run, with no atom moved. All the others leave it out.", "The hull is built from a list of measured and predicted phases of these elements, in the same method. Most of those were relaxed by a learned potential and then loosely by DFT, which in a few left the potential's cell as it was.", "The formation energy is relative to bcc Ba and trigonal Te.", "The gap in r²SCAN+rVV10 is typically 20 to 30% too narrow, by our tests.", "With spin–orbit coupling a gap in r²SCAN+rVV10 is usually too narrow, so it needn't be nearer the real one than the gap without."], "values": {"formation_energy_eV_per_atom": -2.032, "energy_above_hull_meV_per_atom": 81, "cohesive_energy_eV_per_atom": 4.4, "band_gap_eV": 2.05, "gap_is_direct": false, "least_direct_gap_eV": 2.1, "density_g_per_cm3": 5.04, "volume_Å3_per_atom": 43.64, "magnetic_order": "none", "formation_energy_with_spin_orbit_eV_per_atom": -2.026, "band_gap_with_spin_orbit_eV": 1.78, "least_direct_gap_with_spin_orbit_eV": 1.84, "dimensions_of_bonding": 3, "is_polar": false, "nearest_neighbours_Å": {"Ba–Te": 3.52}, "neighbours": {"Ba": "6 Te at 3.52 Å [BaTe₆ octahedron]", "Te": "6 Ba at 3.52 Å"}, "lowest_mixture_of_other_formulas": [{"formula": "Ba6Te5", "space_group": "C2/m", "share_of_atoms": 0.688, "formation_energy_eV_per_atom": -1.876, "structure_is_from": "Alexandria"}, {"formula": "Ba2Te3", "space_group": "P-1", "share_of_atoms": 0.312, "formation_energy_eV_per_atom": -1.632, "structure_is_from": "Alexandria"}], "energy_above_that_mixture_meV_per_atom": -233}, "measured": ["Measured on BaTe (Fm-3m): cohesive energy 707 kJ/mol (heats of formation).", "Measured on BaTe (Fm-3m): density 5.13 g/cm³ (298 K).", "Measured on BaTe (phase not stated): density 5.13 g/cm³ (cubic).", "Measured on BaTe (Fm-3m): formation enthalpy -269.6 kJ/mol.", "Measured on BaTe (NaCl type (B1), Fm-3m): formation enthalpy -266 kJ/mol (298 K).", "Measured on BaTe (NaCl type (B1), Fm-3m): formation enthalpy -266 kJ/mol, or -1.38 eV/atom (298 K).", "Measured on BaTe (Fm-3m): volume 42.62 Å³/atom (diffraction)."], "structure": {"cell": {"a": 4.859, "c": 8.538}, "sites": [["Ba", "2a", 0, 0, 0], ["Te", "2c", "1/3", "2/3", 0.25]], "relaxed_in": "r²SCAN+rVV10", "before_relaxation": {"source": "a calculated one from the Alexandria database", "space_group": "P6_3/mmc", "cell": {"a": 4.911, "c": 8.622}, "sites": [["Ba", "2a", 0, 0, 0], ["Te", "2c", "1/3", "2/3", 0.25]]}}, "notes_on_the_results": {"notes": ["Through its 6 Te, Ba shares faces with 2 Ba, edges with 6 Ba, and corners with 12 Ba (Ba–Te–Ba 133°).", "The crystal lies 81 meV per atom above another structure of this formula, a measured one (COD 9008602) in space group Fm-3m. That structure has a formation energy of −2.114 eV per atom and 43.2 Å³ per atom, and is listed with 2 atoms in its primitive cell. On its own mesh of k-points, that structure's gap is 1.9 eV in r²SCAN+rVV10.", "No moments survive from a start with parallel spins.", "The band gap is indirect, from Γ to M. The least direct gap lies at Γ."], "on_the_method": {"known_error": "On compounds with a large volume per atom in our tests, it missed measured formation enthalpies by 0.06 eV per atom and volumes by 1.7% on average. Its competing phases and elements may have used any of our builds. Put on one zero, their energies agreed within 0.13 meV per atom in nine of ten, but about one magnetic run in fifty ended in another state."}}, "run_times": {"relaxation_and_ground_state": ["The learned potential PET-MAD, first guess at the structure, which DFT may not use (4 atoms): 18 s on 4 vCPUs (AMD EPYC).", "r²SCAN+rVV10 single point, 2 runs (4 atoms): 5 s (48 k-points) and 9 s (75 k-points, spin-polarised) on 4 vCPUs (Intel Xeon).", "r²SCAN+rVV10 relaxation, 2 runs (4 atoms): 10 s (320 k-points, 3 steps) and 13 s (75 k-points, 5 steps) on 4 vCPUs (Intel Xeon).", "r²SCAN+rVV10 single point with band energies, 2 runs (4 atoms, 75 k-points): 6 s (bands at 18 k-points) and 7 s (bands at 56 k-points) on 4 vCPUs (Intel Xeon).", "r²SCAN+rVV10+SOC single point with band energies (4 atoms, 48 k-points, bands at 9 k-points): 9 s on 4 vCPUs (Intel Xeon).", "r²SCAN+rVV10+SOC single point with band energies (4 atoms, 48 k-points, with a search for the band edges over many further k-points): 3 s on 16 vCPUs (AMD EPYC).", "Together these used 5.9 vCPU-minutes."]}}